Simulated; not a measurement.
{"formula": "In3CrS6", "space_group": "R3", "property": "relaxed structure and formation energy", "method": {"name": "r²SCAN", "program": "dft", "known_error": "On compounds other than oxides and halides in our tests, it missed measured formation enthalpies by 0.06 eV per atom and volumes by 1.6% on average. Its competing phases and elements may have used one too. Put on one zero, their energies agreed within 0.13 meV per atom in nine of ten, but about one magnetic run in fifty ended in another state."}, "notes": ["A learned potential took the relaxation's first steps, and DFT finished it. No distortion of lower symmetry was looked for, except any that an order of spins or orbitals brings, so the crystal may be unstable against one.", "The hull is built from a list of measured and predicted phases of these elements, in the same method. Most of those were relaxed by a learned potential and then loosely by DFT, which in a few left the potential's cell as it was.", "In our tests the cohesive energies of 22 transition metals missed by 0.4 eV per atom on average, and a compound carries its elements' errors in proportion.", "A label such as In1 counts that element's sites, in the structure's order.", "Our list of phases has no other structure of this formula, so none was compared.", "Its gap is called direct or indirect in the zone of the magnetic cell, which is twice as large as the crystal's primitive cell and folds its bands.", "r²SCAN can choose the wrong magnetic order, or give one to a crystal that really has none."], "caution": "Some of these results are doubtful; see the notes after them.", "values": {"formation_energy_eV_per_atom": -0.796, "energy_above_hull_meV_per_atom": 40, "cohesive_energy_eV_per_atom": 3.64, "band_gap_eV": 1.62, "gap_is_direct": false, "least_direct_gap_eV": 1.7, "density_g_per_cm3": 4.68, "volume_Å3_per_atom": 20.89, "magnetic_order": "antiferromagnetic", "kind_of_order_is_decided_in_this_method": true, "net_moment_μB_per_formula_unit": 0.0, "dimensions_of_bonding": 3, "is_polar": true, "nearest_neighbours_Å": {"Cr–S": 2.43, "In–S": 2.55}, "neighbours": {"In1": "6 S (3 at 2.56 and 3 at 2.67 Å) [InS₆ octahedron, angles 80 to 104°]", "In2": "6 S (3 at 2.56 and 3 at 2.73 Å) [InS₆ octahedron, angles 80 to 102°]", "In3": "6 S (3 at 2.55 and 3 at 2.73 Å) [InS₆ octahedron, angles 73 to 107°]", "Cr": "6 S (3 at 2.43 and 3 at 2.45 Å) [CrS₆ octahedron, angles 83 to 96°]", "S1": "1 Cr at 2.43 Å and 3 In (1 at 2.55, 1 at 2.67 and 1 at 2.73 Å)", "S2": "1 Cr at 2.45 Å and 3 In (2 at 2.56 and 1 at 2.73 Å)"}, "shortest_distances_of_other_pairs_Å": {"In–Cr": 3.57, "In–In": 3.58}, "lowest_mixture_of_other_formulas": [{"formula": "In2S3", "space_group": "I4_1/amd", "share_of_atoms": 0.75, "formation_energy_eV_per_atom": -0.767, "structure_is_from": "the Materials Project"}, {"formula": "Cr2S3", "space_group": "R-3", "share_of_atoms": 0.25, "formation_energy_eV_per_atom": -1.044, "structure_is_from": "the Materials Project"}], "energy_above_that_mixture_meV_per_atom": 40}, "structure": {"cell": {"a": 6.464, "c": 17.321}, "sites": [["In", "3a", 0, 0, 0], ["In", "3a", 0, 0, 0.2067], ["In", "3a", 0, 0, 0.4897], ["Cr", "3a", 0, 0, 0.6961], ["S", "9b", 0.0362, 0.3405, 0.7677], ["S", "9b", 0.0456, 0.6694, 0.2717]], "relaxed_in": "r²SCAN", "before_relaxation": {"source": "a calculated one from the Alexandria database", "space_group": "R3", "cell": {"a": 6.504, "c": 17.394}, "sites": [["In", "3a", 0, 0, 0], ["In", "3a", 0, 0, 0.2086], ["In", "3a", 0, 0, 0.4884], ["Cr", "3a", 0, 0, 0.6972], ["S", "9b", 0.038, 0.3383, 0.7678], ["S", "9b", 0.0493, 0.6687, 0.2724]]}}, "notes_on_the_results": {"notes": ["Through its 6 S, In1 shares a face with 1 In, edges with 3 Cr, and corners with 9 In (In–S–In 116 to 132°). Through its 6 S, In2 shares a face with 1 In, edges with 3 In, and corners with 3 In (In–S–In 116°) and 6 Cr. Through its 6 S, In3 shares a face with 1 Cr, edges with 3 In, and corners with 6 In (In–S–In 124 to 132°) and 3 Cr. Through its 6 S, Cr shares a face with 1 In, edges with 3 In, and corners with 9 In.", "The formation energy is relative to tetragonal In, antiferromagnetic bcc Cr and orthorhombic S₈.", "Without a U, the gap in r²SCAN of a compound with moments on an open d shell can be several times too narrow."]}, "run_times": {"relaxation_and_ground_state": ["The learned potential PET-OMat, first guess at the structure, which DFT may not use (10 atoms): 8 s on 4 vCPUs (Intel Xeon).", "r²SCAN single point, 4 runs: from 8 s (10 atoms, 4×4×4 k-mesh, light settings) to 14 s (20 atoms, 32 k-points, spin-polarised, light settings) on 4 vCPUs (AMD EPYC), summing to 48 s.", "r²SCAN single point, 4 runs (spin-polarised): from 9 s (20 atoms, 32 k-points, light settings) to 37 s (20 atoms, 108 k-points) on 16 vCPUs (AMD EPYC), summing to 69 s.", "r²SCAN relaxation (10 atoms, 4×4×4 k-mesh, spin-polarised, 6 steps): 14 s on 16 vCPUs (AMD EPYC).", "r²SCAN single point with band energies, 2 runs (20 atoms, 108 k-points, spin-polarised): 79 s (bands at 107 k-points) and 80 s (bands at 83 k-points) on 16 vCPUs (AMD EPYC).", "Together these used 68 vCPU-minutes."]}}